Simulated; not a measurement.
{"formula": "Ca3PdAg3", "space_group": "C2/m", "property": "Bader charges", "method": {"name": "r²SCAN, with Bader's analysis of the density", "program": "our DFT code", "known_error": "In our tests on over 100 crystals, our DFT code's and VASP's mean charges of an element differed by 0.01 e in the median, and by about 0.3 e at most, in perchlorates, where our DFT code's match a calculation with all the electrons."}, "notes": ["Sites are numbered by element in the order of the structure's list, and are given only where an element's atoms differ by 0.05 e or more.", "A Bader charge is not an oxidation state: in a salt it's usually smaller, and in an alloy it also counts how the atoms share the space.", "Our own script averages the atoms' charges, and gives any maximum of the density on a bond between two like atoms of a non-metal or metalloid to those atoms.", "Electrons between the atoms, as in an electride, count as an atom's unless the density has a maximum there."], "values": {"mean_charges_e": {"Ca": 1.37, "Pd": -1.08, "Ag": -1.01}, "charges_of_unlike_sites_e": {"Ag1": -0.56, "Ag2": -1.26, "Ag3": -1.21}, "mean_basin_volumes_Å3": {"Ca": 15.4, "Pd": 27.5, "Ag": 32.4}}, "structure": {"cell": {"a": 10.837, "b": 4.153, "c": 15.806, "beta": 105.96}, "sites": [["Ca", "4i", 0.0238, 0, 0.3865], ["Ca", "4i", 0.1101, 0, 0.9223], ["Ca", "4i", 0.2398, 0, 0.2406], ["Pd", "4i", 0.2762, 0, 0.6267], ["Ag", "4i", 0.3571, 0, 0.4682], ["Ag", "4i", 0.3946, 0, 0.9231], ["Ag", "4i", 0.4808, 0, 0.772]], "relaxed_in": "r²SCAN", "starting_structure": "a calculated one from the Alexandria database"}, "ground_state": {"method": "r²SCAN", "program": "our DFT code", "energy_above_hull_meV_per_atom": 32, "magnetic_order": "none"}, "run_times": {"this_property": ["Our DFT code, r²SCAN single point with Bader charges (14 atoms, 288 k-points): 21 s on 16 vCPUs (AMD EPYC)."]}}